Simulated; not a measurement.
{"formula": "SrPd2S4", "space_group": "P2_1/m", "property": "band gap", "method": {"name": "HSE06, without phonons or spin–orbit coupling, but for the values that name the coupling", "program": "dft", "known_error": "In our tests on nine compounds of Pd, Pt or Ir without moments, none an oxide, fluoride or chloride, HSE06 missed the measured gap by 0.3 eV on average, either way."}, "notes": ["HSE06's band edges were sought on its k-mesh, at points where the ground state's bands lie at or near their edges, and where its own levels pointed to a narrower gap. So a place that symmetry doesn't fix is usually taken from those bands, and is only rough.", "Coordinates of k are in the reciprocal axes of the conventional cell."], "values": {"band_gap_eV": 1.72, "gap_type": "indirect", "valence_top_at": "near k = (0.25, 0.27, 0.15)", "conduction_bottom_at": "zone-boundary point k = (0.5, 0, −0.5)", "least_direct_gap_eV": 1.95, "least_direct_gap_at": "zone-boundary point k = (0.5, 0, −0.5)", "band_gap_with_spin_orbit_eV": 1.72}, "structure": {"cell": {"a": 6.554, "b": 6.784, "c": 7.04, "beta": 108.08}, "sites": [["Sr", "2e", 0.3024, 0.25, 0.5035], ["Pd", "2a", 0, 0, 0], ["Pd", "2e", 0.522, 0.25, 0.0105], ["S", "2e", 0.0361, 0.25, 0.7827], ["S", "2e", 0.8091, 0.25, 0.4994], ["S", "4f", 0.3701, 0.0083, 0.1585]], "relaxed_in": "r²SCAN", "starting_structure": "a calculated one from the Open Quantum Materials Database"}, "ground_state": {"method": "r²SCAN", "program": "dft", "energy_above_hull_meV_per_atom": 38, "band_gap_eV": 1.03, "magnetic_order": "none"}, "notes_on_the_results": {"notes": ["Spin–orbit coupling doesn't change the gap in r²SCAN on this structure, and so is taken not to change HSE06's."]}, "run_times": {"this_property": ["HSE06 single point with band energies (14 atoms, 48 k-points, bands at 7 k-points): 40 s on 16 vCPUs (AMD EPYC).", "r²SCAN+SOC single point with band energies (14 atoms, 36 k-points, with a search for the band edges over many further k-points): 15 s on 16 vCPUs (AMD EPYC).", "Together these used 15 vCPU-minutes.", "Of these, the runs added for a study of the band edges with spin–orbit coupling (methods run: r²SCAN+SOC) used 4.0 vCPU-minutes.", "A calculation may also rest on runs that weren't added for it."]}}